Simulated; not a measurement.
{"material": "amorphous Hf₄₂Nb₁₈Ta₁₀Te₃₀ oxide", "family": "optical oxide films and glasses", "design": {"base": "Hf", "second": "Nb", "second_percent": 18, "third": "Te", "third_percent": 30, "fourth": "Ta", "fourth_percent": 10}, "nominal_atomic_percent": {"Hf": 13.38, "Nb": 5.73, "O": 68.15, "Ta": 3.18, "Te": 9.55}, "method": "One cell of this glass, which learned potentials quenched from the melt and DFT then relaxed. One cell's values scatter about the glass's. Springs kept the hot anions from pairing. So fast a quench leaves more disorder than a real glass has, and the composition may really crystallise or unmix. VASP then calculated the cells in r²SCAN+rVV10 at one k-point, without spin. A cell counts as relaxed if no force is over 0.15 eV/Å. A learned potential proposes how the ions follow a strain or a field, and directions in which it slides are pinned. That can leave one cell's modulus a fifth too high. The moduli are Voigt's averages, an upper bound. Neighbours are counted within 1.32 times the cation's usual distance to its three nearest anions, and their means are over the cations. The mean bond length averages each kind of bond's median. The formation energy is from the elements' crystals and molecules, whose runs had their own cutoff and k-meshes, with no correction. The electrons' responses are plain r²SCAN's. The spectrum is of independent electrons on a finer mesh, with the empty bands raised by HSE06's shift. Tauc's line is fitted where α is 30,000 to 200,000 per cm, and no gap is given where it ends well below the cells' lowest transitions. The index is at 633 nm, from ε∞ in a finite field, with that spectrum's dispersion.", "check_against_measurements": {"summary": "Against measurements on dense films and bulk glasses of oxides and oxynitrides, this method's mean error, and its root-mean-square error in a change, were: density 1% low and 5% (45 cases); Young's modulus 18% low and 21% (29 cases); index 1% high and 3% (34 cases); dielectric constant κ 3% low and 37% (76 cases); Tauc gap 13% low and 23% (31 cases, and 1 with no value). Over amorphous materials of all sorts, they were 1% high and 2% for 50 bond lengths, and 1% high and 13% for 53 coordination numbers. No formation energy or thermal conductivity was compared.", "properties": {"density": {"bar": "met", "least_change_taken_as_resolved": "12%"}, "Young's modulus": {"bar": "missed, with an error in a change of 21% (23% among films), against a bar of 11% and 64% for predicting no change", "least_change_taken_as_resolved": "26%"}, "refractive index": {"bar": "missed, with an error in a change of 4.1% among films, against a bar of 3.5% and 19% for predicting no change", "least_change_taken_as_resolved": "7%"}, "dielectric constant κ": {"bar": "missed, with an error in a change of 37% (45% among films), against a bar of 15% and 90% for predicting no change", "least_change_taken_as_resolved": "57%"}, "Tauc gap": {"bar": "missed, with an error in a change of 23%, against a bar of 9% and 39% for predicting no change", "least_change_taken_as_resolved": "26%"}, "mean bond length": {"bar": "missed, with an error in a change of 2.7% among films, against a bar of 2% and 22% for predicting no change", "least_change_taken_as_resolved": "4%"}, "mean coordination number": {"bar": "missed, with an error in a change of 13% (15% among films), against a bar of 10% and 69% for predicting no change", "least_change_taken_as_resolved": "17%"}}}, "atoms_in_the_cell": {"Hf": 14, "Nb": 5, "O": 68, "Ta": 3, "Te": 10}, "density_g_per_cm3": 7.078, "youngs_modulus_gpa": 85.879, "mean_coordination": 5.656, "mean_bond_length_angstrom": 2.048, "formation_energy_ev_per_atom": -2.726, "bulk_modulus_gpa": 54.137, "shear_modulus_gpa": 34.752, "failures": [], "structure_from_the_learned_potential": {"cubic_cell_side_angstrom": 11.161, "positions_angstrom": {"Hf": [[10.03, 10.652, 8.867], [8.241, 8.386, 5.721], [1.502, 11.156, 6.039], [4.319, 8.667, 4.401], [6.612, 3.17, 3.391], [7.106, 10.524, 3.29], [5.133, 4.438, 9.554], [10.541, 9.899, 3.975], [9.309, 9.224, 0.975], [0.983, 2.05, 3.334], [6.938, 7.01, 3.074], [6.567, 10.797, 10.542], [1.477, 7.58, 1.82], [4.479, 0.932, 4.66]], "Nb": [[4.458, 6.308, 1.039], [3.761, 9.655, 1.53], [10.739, 5.916, 11.044], [1.104, 7.808, 5.692], [10.126, 5.536, 7.334]], "O": [[0.758, 6.67, 4.086], [8.555, 9.426, 7.74], [4.11, 2.911, 8.746], [3.384, 7.862, 0.651], [5.408, 1.301, 10.914], [9.485, 7.274, 0.208], [10.282, 4.718, 5.543], [6.355, 0.48, 4.703], [4.789, 1.563, 6.559], [2.231, 1.259, 7.487], [0.937, 4.024, 3.844], [9.717, 10.887, 2.346], [2.053, 10.313, 9.639], [4.435, 3.878, 0.284], [8.873, 6.761, 7.138], [6.278, 0.545, 8.571], [5.091, 4.809, 2.627], [8.328, 1.266, 6.799], [10.359, 5.484, 9.207], [6.053, 9.188, 9.286], [6.5, 6.316, 0.958], [0.154, 1.309, 9.863], [9.343, 3.61, 7.496], [2.456, 1.842, 10.667], [5.23, 9.778, 0.443], [2.823, 2.965, 2.417], [10.925, 8.768, 8.978], [10.328, 8.437, 5.496], [8.571, 0.954, 9.551], [0.715, 1.162, 1.58], [0.755, 4.06, 10.885], [2.817, 8.632, 3.023], [4.461, 6.144, 10.26], [0.257, 5.849, 1.776], [10.837, 8.611, 2.344], [7.004, 4.407, 10.136], [9.419, 4.572, 0.6], [6.603, 7.854, 7.078], [7.69, 3.412, 5.135], [5.265, 6.577, 5.088], [0.627, 6.499, 7.041], [7.841, 8.592, 2.219], [0.05, 0.601, 4.555], [5.174, 1.763, 2.491], [7.615, 10.962, 1.132], [1.002, 7.165, 10.98], [8.625, 10.074, 4.61], [8.342, 6.917, 4.468], [6.449, 8.793, 4.46], [4.813, 10.316, 3.07], [1.716, 9.614, 1.022], [10.997, 0.011, 7.277], [5.034, 7.603, 2.554], [8.382, 9.542, 10.265], [7.892, 1.431, 3.16], [7.178, 2.964, 1.321], [10.684, 10.448, 10.982], [2.926, 7.523, 5.448], [2.402, 1.355, 4.64], [1.231, 9.533, 4.757], [3.72, 10.324, 5.498], [1.711, 9.172, 7.171], [4.816, 3.139, 4.491], [10.151, 2.63, 2.933], [3.195, 0.331, 1.148], [5.586, 5.19, 7.669], [7.58, 4.97, 2.799], [2.87, 5.832, 2.038]], "Ta": [[1.272, 0.12, 0.126], [4.205, 2.082, 0.927], [7.609, 4.68, 0.785]], "Te": [[4.013, 1.083, 8.173], [9.298, 2.704, 5.764], [7.607, 8.226, 8.939], [7.503, 1.965, 8.355], [4.99, 6.798, 6.928], [9.135, 1.493, 1.713], [10.678, 5.256, 3.557], [1.618, 8.578, 9.017], [1.233, 2.864, 9.554], [3.494, 4.38, 3.585]]}}, "structure_relaxed_by_dft": {"cubic_cell_side_angstrom": 11.126, "positions_angstrom": {"Hf": [[9.999, 10.617, 8.859], [8.205, 8.385, 5.712], [1.49, 11.122, 6.031], [4.288, 8.648, 4.396], [6.602, 3.141, 3.387], [7.056, 10.513, 3.253], [5.132, 4.428, 9.522], [10.5, 9.886, 3.96], [9.271, 9.17, 0.984], [0.985, 2.061, 3.322], [6.881, 6.986, 3.1], [6.566, 10.752, 10.479], [1.464, 7.545, 1.83], [4.452, 0.936, 4.635]], "Nb": [[4.454, 6.275, 1.024], [3.747, 9.592, 1.515], [10.69, 5.866, 11.023], [1.087, 7.792, 5.685], [10.096, 5.502, 7.316]], "O": [[0.727, 6.661, 4.078], [8.529, 9.374, 7.727], [4.094, 2.902, 8.724], [3.351, 7.824, 0.623], [5.403, 1.314, 10.85], [9.393, 7.197, 0.231], [10.241, 4.695, 5.531], [6.35, 0.567, 4.655], [4.764, 1.561, 6.544], [2.224, 1.268, 7.466], [0.919, 4.027, 3.838], [9.705, 10.863, 2.317], [2.051, 10.286, 9.601], [4.425, 3.907, 0.292], [8.851, 6.74, 7.117], [6.255, 0.505, 8.503], [5.075, 4.843, 2.633], [8.324, 1.234, 6.783], [10.338, 5.414, 9.187], [6.055, 9.117, 9.272], [6.477, 6.32, 0.968], [0.14, 1.314, 9.838], [9.325, 3.552, 7.485], [2.44, 1.852, 10.604], [5.21, 9.776, 0.435], [2.819, 2.98, 2.409], [10.912, 8.749, 8.957], [10.295, 8.441, 5.505], [8.502, 0.936, 9.525], [0.723, 1.146, 1.589], [0.79, 4.045, 10.877], [2.788, 8.611, 3.023], [4.47, 6.15, 10.203], [0.251, 5.815, 1.786], [10.788, 8.571, 2.342], [6.999, 4.425, 10.103], [9.413, 4.49, 0.62], [6.583, 7.802, 7.064], [7.695, 3.366, 5.122], [5.273, 6.578, 5.046], [0.621, 6.477, 7.029], [7.787, 8.57, 2.219], [0.051, 0.608, 4.542], [5.151, 1.75, 2.47], [7.607, 10.91, 1.107], [0.967, 7.139, 10.955], [8.582, 10.051, 4.57], [8.329, 6.915, 4.449], [6.414, 8.785, 4.46], [4.791, 10.302, 3.069], [1.722, 9.571, 1.018], [10.96, 0.006, 7.262], [4.996, 7.642, 2.504], [8.373, 9.482, 10.226], [7.88, 1.422, 3.097], [7.124, 2.972, 1.31], [10.655, 10.404, 10.959], [2.919, 7.488, 5.439], [2.394, 1.372, 4.636], [1.228, 9.512, 4.735], [3.701, 10.301, 5.491], [1.722, 9.146, 7.159], [4.809, 3.146, 4.455], [10.118, 2.612, 2.915], [3.19, 0.334, 1.12], [5.587, 5.156, 7.617], [7.557, 4.956, 2.808], [2.859, 5.826, 2.064]], "Ta": [[1.28, 0.119, 0.116], [4.185, 2.075, 0.908], [7.598, 4.681, 0.796]], "Te": [[3.994, 1.083, 8.149], [9.293, 2.663, 5.758], [7.608, 8.159, 8.925], [7.451, 1.933, 8.301], [4.985, 6.756, 6.891], [9.138, 1.49, 1.677], [10.622, 5.246, 3.553], [1.633, 8.547, 8.996], [1.206, 2.868, 9.516], [3.477, 4.394, 3.584]]}}, "run_times": ["melt and quench on the learned potential PET-MAD-S 1.6 (with VASP's single points, to correct its pressure), 6 runs (97 to 101 atoms): 8,098 to 9,956 s each on 4 vCPUs (AMD EPYC).", "r²SCAN+rVV10 relaxation in VASP, 6 runs (97 to 101 atoms): 423 to 1,743 s each on 16 vCPUs (AMD EPYC, Intel Xeon).", "r²SCAN response to a field in VASP, 4 runs (97 to 101 atoms): 1,407 to 5,692 s each on 16 vCPUs (AMD EPYC, Intel Xeon).", "r²SCAN+rVV10 force constants in VASP, 4 runs (97 to 101 atoms): 515 to 1,078 s each on 16 vCPUs (AMD EPYC, Intel Xeon).", "r²SCAN+rVV10 elastic constants in VASP, 6 runs (97 to 101 atoms): 918 to 1,544 s each on 16 vCPUs (AMD EPYC, Intel Xeon).", "HSE06 levels in VASP, 4 runs (97 to 101 atoms): 166 to 407 s each on 16 vCPUs (AMD EPYC, Intel Xeon).", "r²SCAN optical spectrum in VASP, 4 runs (97 to 101 atoms): 584 to 1,016 s each on 16 vCPUs (AMD EPYC, Intel Xeon)."]}